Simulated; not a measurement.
{"formula": "HgInGaSe4", "space_group": "I-4", "property": "orbital make-up of the electronic states", "method": {"name": "r²SCAN+rVV10, with Löwdin's projections of the states", "program": "our DFT code", "known_error": "In our tests on 61 crystals, our DFT code and VASP agreed within 0.05 eV on a centre and 1 point on a share nine times in ten, but another choice of orbitals often changes a share by 10 to 60% of itself, and typically moves a centre by 0.1 eV, or by 0.3 for an early metal's d and 0.7 for a metal's p."}, "notes": ["Our DFT code projects the states on free atoms' orbitals, made orthogonal by Löwdin's method, and our own script averages over energy, so counts and shares are approximate.", "A shell's centre is the mean energy of the middle 80% of its filled states, over all its element's atoms, and its marks are the means around their 10% and 90% points. Its count includes its share of the bonds, so a formally empty shell has one too.", "Energies are from the valence-band top, and states are counted down to −17 eV. A shell may have gaps between its marks, so its centre is a mean and needn't be a level. Weight in a distant band can pull a mark far out, and the centre too.", "The shares of the highest filled and the lowest empty state are means over any states that are degenerate with them. Those within 0.3 eV can differ, since a flatter band nearby can outweigh that state.", "These states are calculated without spin–orbit coupling, which would split Hg 5d, In 5p and Se 4p.", "The remaining notes are on the crystal's structure and ground state.", "The gap in r²SCAN+rVV10 is typically 20 to 30% too narrow, by our tests.", "With spin–orbit coupling a gap in r²SCAN+rVV10 is usually too narrow, so it needn't be nearer the real one than the gap without."], "caution": "Some of these results are doubtful; see the notes after them.", "structure": {"cell": {"a": 5.757, "c": 11.3}, "sites": [["Hg", "2a", 0, 0, 0], ["In", "2c", 0, 0.5, 0.25], ["Ga", "2b", 0, 0, 0.5], ["Se", "8g", 0.205, 0.2559, 0.6334]], "relaxed_in": "r²SCAN+rVV10", "starting_structure": "a calculated one from the Open Quantum Materials Database"}, "values": {"filled_shells": {"Hg 5d": {"electrons_per_atom": 10.0, "centre_eV": -6.35, "lower_mark_eV": -6.7, "upper_mark_eV": -5.1}, "In 5s": {"electrons_per_atom": 1.0, "centre_eV": -5.84, "lower_mark_eV": -12.2, "upper_mark_eV": -3.4}, "In 5p": {"electrons_per_atom": 1.6, "centre_eV": null, "lower_mark_eV": null, "upper_mark_eV": -1.3}, "Ga 4s": {"electrons_per_atom": 1.0, "centre_eV": -7.06, "lower_mark_eV": -13.2, "upper_mark_eV": -4.1}, "Ga 4p": {"electrons_per_atom": 1.8, "centre_eV": null, "lower_mark_eV": null, "upper_mark_eV": -1.5}, "Se 4p": {"electrons_per_atom": 4.6, "centre_eV": -2.24, "lower_mark_eV": -5.5, "upper_mark_eV": -0.5}}, "shares_within_0.3_eV_of_the_valence_band_top_percent": {"Se 4p": 90, "Hg 5d": 3, "Ga 4p": 2, "In 5p": 1, "the rest": 4}, "shares_within_0.3_eV_of_the_conduction_band_bottom_percent": {"Se 4p": 36, "In 5s": 11, "Ga 4s": 11, "Ga 4p": 1, "the rest": 40}, "shares_of_the_highest_filled_state_percent": {"Se 4p": 92, "Hg 5d": 3, "Ga 4p": 1, "the rest": 3}, "shares_of_the_lowest_empty_state_percent": {"Se 4p": 31, "Ga 4s": 13, "In 5s": 13, "the rest": 44}}, "ground_state": {"method": "r²SCAN+rVV10", "program": "our DFT code", "energy_above_hull_meV_per_atom": 0, "magnetic_order": "none"}, "notes_on_the_results": {"notes": ["Part of In 5p lies far down, among the s bands, which pull its lower mark down to −12.7 eV, and can pull its centre too, which comes out at −5.04 eV, so neither is given as a value.", "Part of Ga 4p lies far down, among the s bands, which pull its lower mark down to −12.6 eV, and can pull its centre too, which comes out at −5.50 eV, so neither is given as a value.", "The rest of the states lies in shells that aren't named, such as most elements' outer s, or in no orbital, as between the atoms. At the conduction-band bottom it is so large that the named shells are a poor description. Most metals' empty p shells aren't projected on, so their neighbours' counts and shares take in part of that weight."]}, "run_times": {"this_property": ["Our DFT code, r²SCAN+rVV10 single point with density of states (7 atoms, 5×5×5 k-mesh, 11×11×11 k-mesh for the density of states): 23 s on 16 vCPUs (AMD EPYC)."]}}